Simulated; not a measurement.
{"formula": "La6Ag3Au", "space_group": "P2_1/m", "property": "plasma frequency and Fermi velocity", "method": {"name": "r²SCAN", "program": "The DFT code and BoltzTraP2 26.3.1", "known_error": "In our tests on 28 metals, its plasma frequencies missed the measured ones by 13% in the median and were mostly too high, most of all in the magnets Fe and FeSn, at 1.7 and 2.6 times the measured."}, "notes": ["BoltzTraP2 interpolated the bands from 1938 irreducible k-points. The sums over the Fermi surface are at 300 K, without spin–orbit coupling. The plasma frequency is Drude's, unscreened. All electrons are taken to have one mean free path λ, which isn't calculated. Correlations that make electrons heavier are left out."], "structure": {"cell": {"a": 9.621, "b": 5.147, "c": 12.53, "beta": 106.17}, "sites": [["La", "2e", 0.0352, 0.25, 0.1056], ["La", "2e", 0.1526, 0.25, 0.7275], ["La", "2e", 0.3962, 0.25, 0.3732], ["La", "2e", 0.6261, 0.25, 0.142], ["La", "2e", 0.6255, 0.25, 0.8686], ["La", "2e", 0.8004, 0.25, 0.4786], ["Ag", "2e", 0.0528, 0.25, 0.3577], ["Ag", "2e", 0.2817, 0.25, 0.9822], ["Ag", "2e", 0.8363, 0.25, 0.731], ["Au", "2e", 0.4113, 0.25, 0.6292]], "relaxed_in": "r²SCAN", "starting_structure": "a calculated one from the Alexandria database"}, "values": {"plasma_frequency_eV": 1.81, "rms_fermi_velocity_1e5_m_per_s": 2.11, "resistivity_times_mean_free_path_1e-16_ohm_m2": 34.3, "lowest_plasma_frequency_eV": 1.59, "highest_plasma_frequency_eV": 2.01, "resistivity_times_mean_free_path_along_best_axis_1e-16_ohm_m2": 27.4, "resistivity_times_mean_free_path_along_worst_axis_1e-16_ohm_m2": 43.4}, "ground_state": {"method": "r²SCAN", "program": "dft", "energy_above_hull_meV_per_atom": 27, "magnetic_order": "none"}, "notes_on_the_results": {"notes": ["The plasma frequency is 2.01 eV along b, 1.80 at 4° from the normal to the ab plane and 1.59 at 4° from a, with a root mean square of 1.81. On their own k-mesh, these sums have 0.84 states per eV and atom at the Fermi level.", "The resistivity times λ is 27.4 × 10⁻¹⁶ Ω m² along b, 35.8 normal to the ab plane and 43.4 along a, with a harmonic mean of 34.3."]}, "run_times": {"this_property": ["r²SCAN single point with band energies, 11 runs (20 atoms, 80 k-points): from 44 s (bands at 39 k-points) to 4.2 min (bands at 646 k-points) on 16 vCPUs (Intel Xeon), summing to 27 min.", "BoltzTraP2, band interpolation and Boltzmann transport, 5 runs (20 atoms, 15 bands): from 3 s (39 irreducible k-points) to 20 s (1,938 irreducible k-points) on 4 vCPUs, summing to 35 s.", "Together these used 7.3 vCPU-hours."]}}